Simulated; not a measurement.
{"formula": "Ba2Zn2In", "space_group": "Immm", "property": "relaxed structure and formation energy", "method": {"name": "r²SCAN", "program": "dft", "known_error": "On alloys and other crystals with few anions or none in our tests, it missed measured formation enthalpies by 0.05 eV per atom and volumes by 1.5% on average. Its competing phases and elements may have used any of our builds. Put on one zero, their energies agreed within 0.13 meV per atom in nine of ten, but about one magnetic run in fifty ended in another state."}, "notes": ["A learned potential took the relaxation's first steps, and DFT finished it. No distortion of lower symmetry was looked for, except any that an order of spins or orbitals brings, so the crystal may be unstable against one.", "The hull is built from a list of measured and predicted phases of these elements, in the same method. Most of those were relaxed by a learned potential and then loosely by DFT, which in a few left the potential's cell as it was.", "The states at the Fermi level are averaged over about 0.1 eV.", "The formation energy is relative to bcc Ba, hcp Zn and tetragonal In.", "Our list of phases has no other structure of this formula, so none was compared."], "structure": {"cell": {"a": 4.681, "b": 6.505, "c": 10.41}, "sites": [["Ba", "4i", 0, 0, 0.3182], ["Zn", "4g", 0, 0.2222, 0], ["In", "2b", 0, 0.5, 0.5]], "relaxed_in": "r²SCAN", "before_relaxation": {"source": "a calculated one from the Alexandria database", "space_group": "Immm", "cell": {"a": 4.772, "b": 6.415, "c": 10.479}, "sites": [["Ba", "4i", 0, 0, 0.3109], ["Zn", "4g", 0, 0.2448, 0], ["In", "2b", 0, 0.5, 0.5]]}}, "values": {"formation_energy_eV_per_atom": -0.333, "energy_above_hull_meV_per_atom": 42, "cohesive_energy_eV_per_atom": 2.22, "band_gap_eV": 0.0, "states_at_fermi_level_per_eV_per_atom": 0.72, "unenhanced_sommerfeld_coefficient_mJ_per_K2_per_mol_of_atoms": 1.71, "density_g_per_cm3": 5.45, "volume_Å3_per_atom": 31.7, "magnetic_order": "none", "dimensions_of_bonding": 3, "is_polar": false, "nearest_neighbours_Å": {"Zn–In": 2.75, "Ba–Zn": 3.51}, "neighbours": {"Ba": "6 Zn (4 at 3.51 and 2 at 3.61 Å), 4 In (2 at 3.76 and 2 at 4.06 Å) and 5 Ba (1 at 3.79 and 4 at 4.25 Å)", "Zn": "2 In at 2.75 Å, 1 Zn at 2.89 Å and 6 Ba (4 at 3.51 and 2 at 3.61 Å)", "In": "4 Zn at 2.75 Å and 8 Ba (4 at 3.76 and 4 at 4.06 Å) [icosahedron]"}, "lowest_mixture_of_other_formulas": [{"formula": "BaZn5", "space_group": "Cmcm", "share_of_atoms": 0.48, "formation_energy_eV_per_atom": -0.26, "structure_is_from": "the Materials Project"}, {"formula": "Ba28In11", "space_group": "Imm2", "share_of_atoms": 0.275, "formation_energy_eV_per_atom": -0.395, "structure_is_by_analogy": true}, {"formula": "BaIn", "space_group": "Cmcm", "share_of_atoms": 0.245, "formation_energy_eV_per_atom": -0.579, "structure_is_from": "the Materials Project"}], "energy_above_that_mixture_meV_per_atom": 42}, "notes_on_the_results": {"notes": ["The relaxed crystal is itself among the listed phases, one from Alexandria.", "No lower state came from starting with parallel or opposed spins."]}, "run_times": {"relaxation_and_ground_state": ["The learned potential PET-MAD, first guess at the structure, which DFT may not use (5 atoms): 13 s on 4 vCPUs (AMD EPYC).", "r²SCAN single point, 10 runs: from 6 s (5 atoms, 240 k-points, light settings) to 19 s (10 atoms, 120 k-points, spin-polarised, light settings) on 4 vCPUs (AMD EPYC), summing to 2.2 min.", "r²SCAN single point, 2 runs (10 atoms, 128 k-points, spin-polarised, light settings): 9 to 11 s each on 16 vCPUs (AMD EPYC).", "r²SCAN relaxation (5 atoms, 256 k-points, 6 steps): 19 s on 4 vCPUs (AMD EPYC).", "r²SCAN single point with band energies (5 atoms, 300 k-points, bands at 249 k-points): 6 s on 16 vCPUs (AMD EPYC).", "Together these used 18 vCPU-minutes."]}}